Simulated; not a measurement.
{"property": "migration barrier of a dopant or an impurity", "host": "ZnTe", "host_structure": "zinc-blende", "guest": "Co", "defect": "interstitial Co", "charge": 1, "unpaired_electrons": 2, "choice_of_charge": "A rough first look in r²SCAN tried the charges +3, +2, +1 and 0, and set aside +3, for which it had no lowest form that held its carriers. This one was taken as the lowest of the rest over part of the gap. It needn't be the stable one at a given Fermi level.", "definition": "The highest point of the lowest path that was found on which the guest can travel without end in at least one direction, counted from the defect's lowest form (a form is a relaxed local minimum), at a fixed charge and spin. As for diffusion in equilibrium, the path needn't pass through that form, though a guest that starts there has to get out of it first. The guest may take a host atom's site while that atom stays beside it (within 3.3 Å for the lowest form, unless the path has a lower one, and about 4.7 Å on the way, or 0.3 Å more in the larger cell). It leaves out the energy to form the defect, and any trapping at others.", "method": "Plane-wave PAW DFT in our DFT code, on the host's r²SCAN lattice, with the supercell fixed and all atoms free. Forms were relaxed from many starts and joined by climbing-image elastic bands, in r²SCAN at 420 eV, in 64 sites with 2×2×2 k-points. The search then went on from its low forms and hops in 128 sites with one mean-value k-point. In all it took 66 relaxations and 26 bands in r²SCAN. r²SCAN's barrier is from single points on the deciding structures, at 520 eV with 2×2×2 k-points. HSE06's adds to each of those the change from r²SCAN to HSE06 in the 64-site cell, where both relaxed the forms and the bands. HSE06 had no search of its own. The number of unpaired electrons was held, and a path on which it changes could be lower. A charged cell has a uniform background, and no correction, which would nearly cancel in a barrier. There is no zero-point, thermal, spin–orbit or added dispersion term.", "known_errors": "Against measured barriers of interstitials, r²SCAN missed 13 in covalent semiconductors, mostly silicon, by 0.11 eV on average (at worst 0.75 too low); 5 of H, Li and He in TiO₂, SnO₂ and In₂O₃ by 0.42 eV on average (at worst 1.15 too low); and 10 loosely measured ones, most in nitrides, by 0.43 eV on average (at worst 1.15 too low). HSE06 did about as well. None was of a halogen or in HfO₂, ZrO₂ or Al₂O₃, and a measured barrier can include trapping or be along a harder direction. The search can miss a lower form or path. A second one, with other random starts and twice the effort, moved 3 of 97 barriers by over 0.1 eV. VASP, on the same structures, came within 0.02 eV of 18 r²SCAN barriers of closed-shell defects in hosts with a gap, on average, and 0.11 at worst.", "doubts": ["Some of these results are doubtful; see the notes after them."], "migration_barrier_eV": {"r2SCAN": 0.35, "HSE06": 0.4}, "r2SCAN_barrier_is_for_travel": "in all three dimensions", "directions": {"about": "These are r²SCAN's as relaxed, and those by extent count from form A. Directions and planes are in the conventional cell, and stand for their equivalents, which together may span more dimensions than one path does. All but the lowest had a lighter search, and so are upper bounds.", "r2SCAN_barriers_by_extent_of_travel_eV": {"in all three dimensions": 0.34}}, "path": {"about": "Structures and energies here are r²SCAN's as relaxed, before the final single points, and energies count from form A. A letter stands for all of a form's copies by symmetry, and a hop may be taken either way. Up to five of the lowest forms are listed, with those on the path. Other atoms than those named may lie well off their sites.", "forms": {"A": {"r2SCAN_energy_eV": 0.0, "is": "Co between the sites. Nearest to the guest are 4 Zn at 2.69 to 2.72 Å and 6 Te at 3.02 to 3.07 Å."}, "B": {"r2SCAN_energy_eV": 0.26, "is": "Co between the sites. Nearest to the guest are 3 Zn at 2.56 to 2.68 Å and 3 Te at 2.57 to 2.62 Å."}, "C": {"r2SCAN_energy_eV": 0.3, "is": "Co between the sites. Nearest to the guest are 3 Te at 2.59 to 2.61 Å and 3 Zn at 2.69 to 2.71 Å."}, "D": {"r2SCAN_energy_eV": 0.4, "is": "Co on a site of Zn, with a displaced Zn atom 2.4 Å from it. Nearest to the guest are 1 Zn at 2.42 Å and 4 Te at 2.62 to 2.63 Å."}}, "hops": [{"hop": 1, "between": ["A", "B"], "largest_moves": "Co by 1.4 Å", "r2SCAN_energies_along_it_eV": [0.0, 0.09, 0.33, 0.26, 0.25]}, {"hop": 2, "between": ["B", "B"], "largest_moves": "Co by 1.9 Å", "r2SCAN_energies_along_it_eV": [0.25, 0.29, 0.34, 0.32, 0.3, 0.28], "is_the_highest": true, "its_moments_or_occupations_change_on_the_way": true}], "a_sequence_of_hops_that_repeats": [1, 2, 1], "at_the_highest_saddle": "Nearest to the guest are 4 Te at 2.54 to 2.84 Å, 1 Zn at 2.67 Å and 2 Zn at 3.01 to 3.04 Å."}, "r2SCAN_as_relaxed_by_sites_in_the_supercell_eV": {"64": 0.35, "128": 0.34, "64, for the larger cell's form and saddle": 0.35}, "structures": {"about": "The cells are the host's r²SCAN ones. The atoms are those within 4.5 Å of the guest, in Å from it, as r²SCAN relaxed them. The saddle needn't lie beside the lowest form.", "space_group": "F-43m (216)", "conventional_cell_ang": [[6.114, 0.0, 0.0], [0.0, 6.114, 0.0], [0.0, 0.0, 6.114]], "supercell_ang": [[0.0, 12.227, 12.227], [12.227, 0.0, 12.227], [12.227, 12.227, 0.0]], "lowest_form": ["Co 0.00 0.00 0.00", "Zn 1.54 -1.56 1.56", "Zn 1.55 1.57 -1.57", "Zn -1.58 1.56 1.56", "Zn -1.58 -1.56 -1.57", "Te 3.02 0.00 -0.01", "Te -0.02 3.04 -0.01", "Te -0.02 0.00 3.04", "Te -0.02 -3.05 -0.01", "Te -0.02 0.00 -3.05", "Te -3.07 0.00 -0.01"], "highest_saddle": ["Co 0.00 0.00 0.00", "Te -1.55 1.59 -1.23", "Zn 0.12 -0.07 -2.66", "Te 1.73 -1.68 -1.17", "Te -1.39 -1.58 1.87", "Te 1.62 1.41 1.86", "Zn -2.99 -0.05 0.36", "Zn 0.10 3.02 0.36", "Zn 0.15 -3.18 0.35", "Zn 3.25 -0.11 0.35", "Zn 0.12 -0.07 3.48"]}, "notes_on_the_results": {"doubts": ["The search reached its limit of time before it had tried every likely hop, so a lower path is likelier than usual."]}, "warnings_in_any_run_including_those_set_aside": {"cutoff_below_recommended": "The cutoff of 420 eV is below the recommended 500 eV.", "changed_orbitals": "An atom's p, d or f electrons moved to other orbitals or atoms between two SCF runs.", "neb_electronic_states": "The barrier may be based on energies from two different electronic states.", "neb_end_point": "The last end point is roughly 0.007 eV above its minimum, with a residual force of 0.0409 eV/Å, so the barrier from this end point is underestimated."}, "run_times": ["a first look at one charge, with several r²SCAN relaxations side by side, in our DFT code (65 atoms): 3,171 s on 16 vCPUs (AMD EPYC).", "a stretch of the search, which is many r²SCAN relaxations and elastic bands, in our DFT code, 8 runs (65 to 129 atoms): 1,794 to 8,411 s each on 32 vCPUs (AMD EPYC).", "r²SCAN single point, in our DFT code, 4 runs (65 atoms): 53 to 123 s each on 16 vCPUs (AMD EPYC).", "r²SCAN single point, at the higher cutoff and on the finer mesh, in our DFT code, 3 runs (129 atoms): 582 to 791 s each on 16 vCPUs (AMD EPYC).", "relaxations in r²SCAN and then in HSE06, in our DFT code (65 atoms): 1,241 s on 16 vCPUs (AMD EPYC).", "elastic bands in r²SCAN and then in HSE06, with their ends' relaxations, in our DFT code, 4 runs (65 atoms): 2,661 to 6,499 s each on 32 vCPUs (AMD EPYC, Intel Xeon).", "HSE06 single point, in our DFT code (65 atoms): 647 s on 16 vCPUs (AMD EPYC).", "HSE06 single point, in our DFT code (65 atoms): 905 s on 32 vCPUs (AMD EPYC)."]}